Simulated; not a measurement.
{"formula": "Li2Fe2NpO6", "space_group": "C2/m", "property": "magnetic ground state among collinear orders", "method": {"name": "r²SCAN+U (U = 2.5 eV on Fe)", "program": "dft", "known_error": "On oxides and halides with a U in our tests, it told rightly whether a magnet has a net moment or is an antiferromagnet in 158 of 184, missed measured ordered moments by 0.3 μB on average, and gave an order to 10 of 11 that really have none."}, "notes": ["The moments are spins alone, and a site's is that within a sphere whose radius is about 0.4 of its atom's shortest bond.", "A label such as O1 counts that element's sites, in the structure's order.", "The values with spin–orbit coupling rest on a further run, with no atom moved and the spins started along c. All the others leave it out. A small change in an actinide's spin doesn't show that the coupling matters little.", "A partly filled 5f shell has several states in r²SCAN, and a calculation can end in one that is up to 0.1 eV per atom above the lowest, with another gap and another ranking of the magnetic orders.", "The moments on neptunium are the spins alone, without the orbital moment, which opposes the spin and is usually as large or larger. The real moments on neptunium, and their order, may be quite different, or they may vanish.", "r²SCAN puts the filled 5f levels of neptunium too high and the empty ones too low, so the real gap may be much wider than r²SCAN's, as it was by 1.5 to 2 eV in our tests of three dioxides.", "With spin–orbit coupling a gap in r²SCAN+U is usually too narrow, so it needn't be nearer the real one than the gap without."], "caution": "Some of these results are doubtful; see the notes after them.", "structure": {"cell": {"a": 5.736, "b": 8.764, "c": 5.49, "beta": 116.36}, "sites": [["Li", "4g", 0, 0.3455, 0], ["Fe", "4h", 0, 0.1793, 0.5], ["Np", "2a", 0, 0, 0], ["O", "4i", 0.2216, 0, 0.7819], ["O", "8j", 0.2163, 0.1765, 0.2473]], "relaxed_in": "r²SCAN+U (U = 2.5 eV on Fe)", "starting_structure": "a calculated one from the Alexandria database"}, "values": {"magnetic_order": "antiferromagnetic", "kind_of_order_is_decided_in_this_method": true, "net_moment_μB_per_formula_unit": 0.0, "site_moments_μB": {"Fe": [3.41, -3.41], "Np": [1.16, -1.16], "O1": [0.1, -0.1], "O2": [0.05, -0.05]}, "with_spin_orbit": {"sizes_of_spin_moments_μB": {"Fe": 3.41, "Np": 1.08}}, "without_it_on_the_same_k_points": {"sizes_of_spin_moments_μB": {"Fe": 3.41, "Np": 1.16}}, "list_of_orders": [{"order": "the ground state's order (spins opposed in all of the Fe–Fe pairs at 3.12 Å, none at 3.15 Å, all of the Fe–Np pairs at 3.17 Å and none at 4.08 Å)", "energy_meV_per_magnetic_atom": -8.1}, {"order": "spins opposed in half of the Fe–Fe pairs at 3.12 Å, all at 3.15 Å, half of the Fe–Np pairs at 3.17 Å and none at 4.08 Å", "energy_meV_per_magnetic_atom": -4.2}, {"order": "parallel spins", "energy_meV_per_magnetic_atom": 0}, {"order": "Fe opposed to Np (spins opposed in none of the Fe–Fe pairs at 3.12 Å, none at 3.15 Å, all of the Fe–Np pairs at 3.17 Å and all at 4.08 Å)", "energy_meV_per_magnetic_atom": 23}]}, "ground_state": {"method": "r²SCAN+U", "program": "dft", "energy_above_hull_meV_per_atom": 133}, "notes_on_the_results": {"notes": ["By their coarse meshes of k-points, the list's energies can be several meV off.", "Spins are opposed in all of the Fe–Fe pairs at 3.12 Å and in none at 3.14 Å. The spins form alternating (1 0 −1) layers, 2.4 Å apart. The pairs that O bridges at over 140° are Fe–O–Np at 4.08 Å (167°), all parallel.", "This is the lowest state found from 17 collinear starts. The list's distances and energies, per Fe or Np atom, are from rougher runs with fewer k-points, on the structure relaxed from parallel spins. With the two compared states relaxed and with the full k-points, this state lies 8.3 meV per Fe or Np atom below parallel spins. The list leaves out further states, from +7.5 up.", "The electrons with a U may settle in several states, and this is the lowest that a search found in this cell. A run that starts from free atoms' orbitals, with high parallel spins, ends instead in another insulating state. That lies 9 meV per atom above the lowest state that a search of the orbitals finds, with both on a starting guess that a learned potential had relaxed and DFT hadn't."]}}